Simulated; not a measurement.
{"property": "hyperfine couplings of a paramagnetic defect, as ESR and ENDOR would see them", "host": "β-Ga₂O₃", "formula": "Ga2O3", "defect": "an interstitial N", "symbol": "N_i", "charge": 1, "spin_S": "1", "method": "Every coupling is calculated by DFT, and not measured, in the plane-wave PAW program VASP 6.6.1 (a patched build), with the tensors as in Szász, Hornos, Marsman and Gali (Phys. Rev. B 88, 075202). Each is under its method's name: the screened hybrid HSE06; DD-PBE0, an unscreened hybrid with a share of 1/ε∞ = 0.265 of exact exchange (with ε∞ from r²SCAN in our DFT code); the meta-GGA r²SCAN; or the GGA PBEsol. With less exact exchange a trapped carrier tends to spread further. The cell has 170 sites, on r²SCAN's lattice from our DFT code, with the Γ point alone, a cutoff of 405 eV and the PAW files Ga_d_GW, N and O. The starting structure and the spin came from an earlier search over sites, shapes and spins, in r²SCAN and HSE06 in our DFT code. HSE06 relaxed it at that spin, aiming at forces under 0.05 eV/Å. Each method was then made self-consistent at that one structure and spin, from HSE06's orbitals. The contact term includes VASP's perturbative term for the core's polarisation at N and O, which VASP finds with a GGA's potential in every method. It leaves out the frozen core's polarisation at Ga. The calculation is scalar-relativistic, with no spin–orbit coupling, and so has no g shift and no orbital term. It has no vibrations either. Nuclear spins, moments and abundances are from EasySpin's table, after Stone (IAEA INDC(NDS)-0658 and 0650).", "lab_check": "For nuclei other than transition-metal guests' own, the method passed its check against 73 measured couplings of 45 centres: HSE06's median error in a coupling's size was 7%, with 65 within 30%. DD-PBE0's was 7%, r²SCAN's 10% and PBEsol's 19%. HSE06's median error in 16 measured quadrupole couplings' sizes was 8%, and 58 of 71 centres had the point group of their source's model. Signs weren't checked, and many of the measured values were read from abstracts or from others' tables. Another 8 measured centres have no finished calculation.", "known_error": "In tests in HSE06 on a few centres, the largest coupling of the atom with the most spin changed by up to 7% in a cell twice as large (5 centres, in SiC, AlN, Si₃N₄ and HfO₂), by up to 3% with a higher cutoff and finer grids (9 centres), and by under 1% when relaxed further (10). In the first two of those tests, weaker couplings changed by up to 11% and 6%. All of those were at the Γ point. For five more centres in smaller cells of InGaZnO₄, In₂O₃ and ZnO, three of them at a mean-value point, the higher cutoff and finer grids changed none by over 4%. In narrower gaps the spin reaches further, and the errors are larger: for Se⁺ in Si, in PBEsol, 512 sites on a mesh changed the nearest Si's coupling by about 20%, and a weaker one by over a factor of two. Each PAW file was tested on a few small radicals or free ions, against all-electron X2C in PySCF in the same functional, with the coupling's operator by our own code. Each isotope below has VASP's error in a for the worst test with s-like spin, and for the worst with pure p or d spin, whose a comes from polarisation alone, where there was such a test. Those errors are percentages of the all-electron HSE06 value, and a positive one lies on the side away from zero. With p or d spin, much of r²SCAN's and PBEsol's difference from HSE06 in a is this error in the core's treatment, so b and the atoms' spins compare the functionals more fairly. The field gradients weren't tested in that way. Quadrupole couplings of B, Zn, Ga, Ge and In may be somewhat off. Searching 47 defects again, with three times the random moves, found a state that was over 0.1 eV lower at 5 of their 154 stable charges (3%), all in oxides.", "definitions": "Couplings are for H = S·A·I, with the state's whole spin S, and include the sign of the isotope's magnetic moment. The isotropic part a is the contact term. The axial part b is half of the dipolar principal value of largest size, so an axial tensor has a + 2b along its axis and a − b across it. At g = 2, 28.0 MHz splits a line by 1 mT. Vzz is the electric field gradient's principal value of largest size, and η is |Vxx − Vyy|/|Vzz|. In the methods other than HSE06, b and Vzz are from the principal values whose axes lie nearest to HSE06's. An atom's spin is the net spin, in electrons, of all the space that is nearer to it than to any other atom, so a vacancy's is shared among its neighbours. The parts by angular momentum are those within its PAW sphere, which misses much of a diffuse orbital and can take in some of a neighbour's. Places are in Å from the defect's middle. They and the axes are in the Cartesian frame of the primitive cell below. A small v is a vacancy.", "structure_in_HSE06": {"in_words": "One N lies on a 3-fold site of O, with 1 O at 1.22 Å and 2 Ga at 2.04 to 2.05 Å. Of the host's other atoms, these have drawn apart: Ga–O from 1.94 to 2.90 Å and O–Ga from 1.94 to 2.90 Å.", "atoms_as_element_x_y_z_spin": ["N 0.00 0.00 0.00 1.07", "O 0.69 0.00 -1.01 0.64", "Ga -0.25 1.65 1.18 0.04", "Ga -0.24 -1.65 1.18 0.04", "O -0.35 0.01 2.46 0.02", "O -2.09 -1.53 0.69 0.03", "O -2.10 1.54 0.68 0.03", "Ga -0.48 0.00 -2.65 0.02"]}, "spin_on_all_atoms_by_element": {"HSE06": {"Ga": 0.1, "N": 1.07, "O": 0.83}, "DD-PBE0": {"Ga": 0.1, "N": 1.08, "O": 0.83}, "r²SCAN": {"Ga": 0.1, "N": 1.05, "O": 0.85}, "PBEsol": {"Ga": 0.12, "N": 0.99, "O": 0.89}}, "isotopes": {"¹⁴N": {"I": "1", "γ/2π_MHz/T": 3.078, "Q_barn": 0.02044, "natural_abundance_percent": 99.632, "tests_on_radicals": {"with s-like spin": {"all_electron_a_in_HSE06_MHz": 127, "VASP's_error_percent": {"HSE06": 2, "r²SCAN": 13, "PBEsol": 5}}, "with pure p spin": {"all_electron_a_in_HSE06_MHz": 26.2, "VASP's_error_percent": {"HSE06": 6, "r²SCAN": 67, "PBEsol": 22}}, "VASP's_error_in_b_in_HSE06_percent": 3}}, "⁶⁹Ga": {"I": "3/2", "γ/2π_MHz/T": 10.248, "Q_barn": 0.171, "natural_abundance_percent": 60.108, "tests_on_radicals": {"with s-like spin": {"all_electron_a_in_HSE06_MHz": 1783, "VASP's_error_percent": {"HSE06": -1, "r²SCAN": -3, "PBEsol": 0}}, "with pure p spin": {"all_electron_a_in_HSE06_MHz": -310, "VASP's_error_percent": {"HSE06": 22, "r²SCAN": 31, "PBEsol": 5}}, "VASP's_error_in_b_in_HSE06_percent": -2}}, "¹⁷O": {"I": "5/2", "γ/2π_MHz/T": -5.774, "Q_barn": -0.0256, "natural_abundance_percent": 0.038, "tests_on_radicals": {"with s-like spin": {"all_electron_a_in_HSE06_MHz": -275, "VASP's_error_percent": {"HSE06": 3, "r²SCAN": 15, "PBEsol": 6}}, "with pure p spin": {"all_electron_a_in_HSE06_MHz": -58.8, "VASP's_error_percent": {"HSE06": 5, "r²SCAN": 69, "PBEsol": 19}}, "VASP's_error_in_b_in_HSE06_percent": 2}}}, "about_the_shells": "No symmetry was imposed on the runs. The approximate point group has those of the crystal's operations that keep the nearby atoms within 0.07 Å (0.2 Å in a flexible network, if its bonds match), and the main spins and their couplings within 15%, in HSE06 or on a mesh if one was run. Spins and tensors are averaged over it, since the supercell and its k-point often have less symmetry than the defect. Where they split like nuclei by more than that, the group found is too low. A shell is the nuclei of one element that lie about as far from the defect's middle and whose principal values match within about 5% of the largest, by symmetry or by chance. Its values are their mean, and its place, neighbours and axis are those of one of them. Only the defect's own atoms, those with the most spin and the most strongly coupled are given, and none that lies nearly as close to the defect's image in the next cell. The values are for one frozen structure, whose spin can be gathered on fewer atoms than ESR finds. A real centre that hops or tunnels between like distortions shows their average, and one on another of the host's sites may differ.", "approximate_point_group": "Cs", "shells": [{"nucleus": "¹⁴N", "count": 1, "role": "the defect's own and the one with the most spin in HSE06", "place_Å": "0.00 0.00 0.00", "neighbours": "1 O at 1.22 Å and 2 Ga at 2.04 to 2.05 Å", "spin_on_each_atom": {"HSE06": 1.072, "DD-PBE0": 1.076, "r²SCAN": 1.05, "PBEsol": 0.987}, "spin_in_its_sphere_in_HSE06": {"s": 0.024, "p": 0.731}, "isotropic_a_MHz": {"HSE06": 16.3, "DD-PBE0": 16.4, "r²SCAN": 30.5, "PBEsol": 10.5}, "core's_part_of_a_in_HSE06_MHz": -29.9, "axial_b_MHz": {"HSE06": -15.6, "DD-PBE0": -15.7, "r²SCAN": -15.5, "PBEsol": -13.9}, "principal_values_in_HSE06_MHz": [41.9, 21.8, -15.0], "axis_of_b_in_HSE06": "-0.51 0.00 0.86", "quadrupole_coupling_eQVzz/h_MHz": {"HSE06": 1.7, "DD-PBE0": 1.68, "r²SCAN": 1.89, "PBEsol": 1.82}, "η_in_HSE06": 0.65}, {"nucleus": "⁶⁹Ga", "count": 2, "place_Å": "-0.25 1.65 1.18", "from_the_nearest_atom_with_the_most_spin_Å": 2.04, "neighbours": "5 O at 1.91 to 2.09 Å and 1 N at 2.04 Å", "spin_on_each_atom": {"HSE06": 0.037, "DD-PBE0": 0.037, "r²SCAN": 0.036, "PBEsol": 0.041}, "spin_in_its_sphere_in_HSE06": {"s": 0.009, "p": 0.018, "d": 0.017}, "isotropic_a_MHz": {"HSE06": 70.3, "DD-PBE0": 69.2, "r²SCAN": 77.2, "PBEsol": 104}, "axial_b_MHz": {"HSE06": 9.94, "DD-PBE0": 9.98, "r²SCAN": 9.63, "PBEsol": 9.97}, "principal_values_in_HSE06_MHz": [90.2, 60.8, 60.0], "axis_of_b_in_HSE06": "-0.19 0.76 0.62", "quadrupole_coupling_eQVzz/h_MHz": {"HSE06": 9.47, "DD-PBE0": 9.5, "r²SCAN": 9.39, "PBEsol": 9.61}, "η_in_HSE06": 0.92}, {"nucleus": "¹⁷O", "count": 1, "place_Å": "0.69 0.00 -1.01", "from_the_nearest_atom_with_the_most_spin_Å": 1.22, "neighbours": "1 N at 1.22 Å and 1 Ga at 2.01 Å", "spin_on_each_atom": {"HSE06": 0.635, "DD-PBE0": 0.636, "r²SCAN": 0.621, "PBEsol": 0.608}, "spin_in_its_sphere_in_HSE06": {"s": 0.011, "p": 0.524}, "isotropic_a_MHz": {"HSE06": -31.8, "DD-PBE0": -32.4, "r²SCAN": -45.9, "PBEsol": -16.7}, "core's_part_of_a_in_HSE06_MHz": 48.3, "axial_b_MHz": {"HSE06": 29.9, "DD-PBE0": 30.0, "r²SCAN": 29.2, "PBEsol": 27.3}, "principal_values_in_HSE06_MHz": [-78.2, -45.3, 28.1], "axis_of_b_in_HSE06": "-0.46 0.00 0.89", "quadrupole_coupling_eQVzz/h_MHz": {"HSE06": -6.23, "DD-PBE0": -6.24, "r²SCAN": -6.33, "PBEsol": -6.02}, "η_in_HSE06": 0.2}, {"nucleus": "⁶⁹Ga", "count": 1, "place_Å": "-0.48 0.00 -2.65", "from_the_nearest_atom_with_the_most_spin_Å": 2.69, "neighbours": "4 O at 1.79 to 2.01 Å", "spin_on_each_atom": {"HSE06": 0.016, "DD-PBE0": 0.016, "r²SCAN": 0.018, "PBEsol": 0.022}, "spin_in_its_sphere_in_HSE06": {"s": 0.003, "p": 0.011, "d": 0.007}, "isotropic_a_MHz": {"HSE06": 25.9, "DD-PBE0": 25.4, "r²SCAN": 34.8, "PBEsol": 42.9}, "axial_b_MHz": {"HSE06": 5.3, "DD-PBE0": 5.26, "r²SCAN": 5.52, "PBEsol": 6.37}, "principal_values_in_HSE06_MHz": [36.5, 20.8, 20.5], "axis_of_b_in_HSE06": "0.55 0.00 0.84", "quadrupole_coupling_eQVzz/h_MHz": {"HSE06": 74.0, "DD-PBE0": 74.5, "r²SCAN": 71.4, "PBEsol": 69.7}, "η_in_HSE06": 0.02}, {"nucleus": "¹⁷O", "count": 2, "place_Å": "-2.09 -1.53 0.69", "from_the_nearest_atom_with_the_most_spin_Å": 2.69, "neighbours": "3 Ga at 1.84 to 1.92 Å", "spin_on_each_atom": {"HSE06": 0.029, "DD-PBE0": 0.028, "r²SCAN": 0.032, "PBEsol": 0.037}, "spin_in_its_sphere_in_HSE06": {"s": 0.002, "p": 0.022}, "isotropic_a_MHz": {"HSE06": -9.55, "DD-PBE0": -9.54, "r²SCAN": -10.6, "PBEsol": -10.5}, "core's_part_of_a_in_HSE06_MHz": 1.75, "axial_b_MHz": {"HSE06": -2.31, "DD-PBE0": -2.29, "r²SCAN": -2.6, "PBEsol": -2.71}, "principal_values_in_HSE06_MHz": [-14.2, -7.53, -6.95], "axis_of_b_in_HSE06": "0.83 0.41 -0.37", "quadrupole_coupling_eQVzz/h_MHz": {"HSE06": 6.85, "DD-PBE0": 6.83, "r²SCAN": 6.67, "PBEsol": 6.71}, "η_in_HSE06": 0.08}, {"nucleus": "¹⁷O", "count": 2, "place_Å": "1.70 1.52 1.65", "from_the_nearest_atom_with_the_most_spin_Å": 2.81, "neighbours": "4 Ga at 1.89 to 2.10 Å", "spin_on_each_atom": {"HSE06": 0.025, "DD-PBE0": 0.025, "r²SCAN": 0.028, "PBEsol": 0.032}, "spin_in_its_sphere_in_HSE06": {"s": 0.001, "p": 0.021}, "isotropic_a_MHz": {"HSE06": -5.02, "DD-PBE0": -5.02, "r²SCAN": -5.83, "PBEsol": -5.32}, "core's_part_of_a_in_HSE06_MHz": 1.72, "axial_b_MHz": {"HSE06": -2.31, "DD-PBE0": -2.29, "r²SCAN": -2.54, "PBEsol": -2.64}, "principal_values_in_HSE06_MHz": [-9.64, -2.79, -2.62], "axis_of_b_in_HSE06": "0.75 0.34 0.57", "quadrupole_coupling_eQVzz/h_MHz": {"HSE06": -2.66, "DD-PBE0": -2.66, "r²SCAN": -2.56, "PBEsol": -2.6}, "η_in_HSE06": 0.18}, {"nucleus": "¹⁷O", "count": 2, "place_Å": "2.68 1.52 -1.44", "from_the_nearest_atom_with_the_most_spin_Å": 3.4, "neighbours": "3 Ga at 1.84 to 1.94 Å", "spin_on_each_atom": {"HSE06": 0.014, "DD-PBE0": 0.013, "r²SCAN": 0.019, "PBEsol": 0.024}, "spin_in_its_sphere_in_HSE06": {"s": 0.001, "p": 0.011}, "isotropic_a_MHz": {"HSE06": -3.92, "DD-PBE0": -3.9, "r²SCAN": -4.87, "PBEsol": -4.61}, "core's_part_of_a_in_HSE06_MHz": 0.91, "axial_b_MHz": {"HSE06": -1.38, "DD-PBE0": -1.34, "r²SCAN": -1.74, "PBEsol": -2.01}, "principal_values_in_HSE06_MHz": [-6.67, -2.61, -2.48], "axis_of_b_in_HSE06": "0.86 0.47 -0.19", "quadrupole_coupling_eQVzz/h_MHz": {"HSE06": 5.78, "DD-PBE0": 5.78, "r²SCAN": 5.57, "PBEsol": 5.57}, "η_in_HSE06": 0.42}, {"nucleus": "⁶⁹Ga", "count": 1, "place_Å": "-3.06 0.00 0.37", "from_the_nearest_atom_with_the_most_spin_Å": 3.08, "neighbours": "4 O at 1.83 to 1.86 Å", "spin_on_each_atom": {"HSE06": 0.001, "DD-PBE0": 0.001, "r²SCAN": 0.001, "PBEsol": 0.002}, "spin_in_its_sphere_in_HSE06": {"s": -0.001, "p": -0.001}, "isotropic_a_MHz": {"HSE06": -4.51, "DD-PBE0": -4.49, "r²SCAN": -4.73, "PBEsol": -4.53}, "axial_b_MHz": {"HSE06": 0.34, "DD-PBE0": 0.35, "r²SCAN": 0.32, "PBEsol": 0.34}, "principal_values_in_HSE06_MHz": [-5.06, -4.66, -3.83], "axis_of_b_in_HSE06": "0.98 0.00 -0.20", "quadrupole_coupling_eQVzz/h_MHz": {"HSE06": -15.9, "DD-PBE0": -15.9, "r²SCAN": -15.7, "PBEsol": -15.7}, "η_in_HSE06": 0.97}], "zero_field_splitting": {"about": "It's for H = D(Sz² − S(S+1)/3) + E(Sx² − Sy²), and has only the electrons' magnetic dipole interaction, in one spin-polarised determinant. That leaves out spin–orbit coupling, which matters beside heavier atoms, or where two spins share one atom or a diatomic. It isn't corrected for spin contamination, which can change it by tens of per cent. A D or an E under about 150 MHz can be wholly the supercell's, and where E is near D/3, D's sign means little. Unless symmetry makes it zero, a small E beside a large D is rough, and is given only as a bound. It missed its check against 8 measured centres in diamond, SiC and h-BN: HSE06's median error in D's size was 42%, with 6 too large, and PBEsol's was 23%.", "D_MHz": {"HSE06": 31412, "DD-PBE0": 31696, "r²SCAN": 31009, "PBEsol": 25353}, "size_of_E_MHz": {"HSE06": "under 240", "DD-PBE0": "under 240", "r²SCAN": "under 320", "PBEsol": "under 240"}, "axis_in_HSE06": "-0.49 0.00 0.87"}, "agreement_between_methods": {"about": "Each is against HSE06. The overlap is 1 − Σ|s − s′|/Σ(|s| + |s′|) over all atoms, and is 1 where their spins are the same. The counts and the mean are over the shells above that have a principal value of 5 MHz or more in HSE06, and the mean is of the changes' sizes, in the principal value whose axis lies nearest to that of HSE06's largest. DD-PBE0 has nearly HSE06's share of exact exchange in this host, so their agreement is little test.", "DD-PBE0": {"overlap_of_the_atoms'_spins": 1.0, "shells_with_the_same_sign_of_a": "8 of 8", "same_strongest_shell": true, "mean_change_in_the_largest_principal_value_percent": 1}, "r²SCAN": {"overlap_of_the_atoms'_spins": 0.98, "shells_with_the_same_sign_of_a": "8 of 8", "same_strongest_shell": true, "mean_change_in_the_largest_principal_value_percent": 17}, "PBEsol": {"overlap_of_the_atoms'_spins": 0.94, "shells_with_the_same_sign_of_a": "8 of 8", "same_strongest_shell": true, "mean_change_in_the_largest_principal_value_percent": 24}}, "host_crystal": {"space_group": "C2/m", "primitive_cell_Å": ["0.0000 3.0398 0.0000", "-1.3888 0.0000 5.6410", "6.1283 -1.5199 0.0022"], "supercell_matrix": [[-2, -2, -1], [-4, 1, 0], [1, -1, -2]], "nearest_image_Å": 12.6}, "run_times": ["a rough start in PBEsol or PBEsol+U, an HSE06 relaxation, and the couplings in HSE06 and then in the three other methods, in VASP (171 atoms): 14,941 s on 32 vCPUs (AMD EPYC)."]}